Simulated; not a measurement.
{"formula": "HfPd9Bi2", "space_group": "P4/mmm", "property": "relaxed structure and formation energy", "method": {"name": "r²SCAN", "program": "dft", "known_error": "On alloys and other crystals with few anions or none in our tests, it missed measured formation enthalpies by 0.05 eV per atom and volumes by 1.5% on average. Its competing phases and elements may have used any of our builds. Put on one zero, their energies agreed within 0.13 meV per atom in nine of ten, but about one magnetic run in fifty ended in another state."}, "notes": ["A learned potential took the relaxation's first steps, and DFT finished it. No distortion of lower symmetry was looked for, except any that an order of spins or orbitals brings, so the crystal may be unstable against one.", "The values with spin–orbit coupling rest on a further run, with no atom moved. All the others leave it out. In our tests on four compounds of Pb, formation energies lay 0.12 eV per atom below measured enthalpies on average without the coupling, and 0.03 below with it.", "The hull is built from a list of measured and predicted phases of these elements, in the same method. Most of those were relaxed by a learned potential and then loosely by DFT, which in a few left the potential's cell as it was.", "In our tests the cohesive energies of 22 transition metals missed by 0.4 eV per atom on average, and a compound carries its elements' errors in proportion.", "Without spin–orbit coupling, which lowers free atoms of Tl, Pb, Bi and Po, the cohesive energy is too high.", "The states at the Fermi level are averaged over about 0.1 eV.", "A label such as Pd1 counts that element's sites, in the structure's order.", "The formation energy is relative to hcp Hf, fcc Pd (ferromagnetic in r²SCAN, unlike the real metal; the moments lower that metal by about 10 meV per Pd atom) and rhombohedral Bi.", "Our list of phases has no other structure of this formula, so none was compared."], "structure": {"cell": {"a": 4.056, "c": 12.24}, "sites": [["Hf", "1a", 0, 0, 0], ["Pd", "1c", 0.5, 0.5, 0], ["Pd", "2e", 0, 0.5, 0.5], ["Pd", "2h", 0.5, 0.5, 0.3285], ["Pd", "4i", 0, 0.5, 0.1559], ["Bi", "2g", 0, 0, 0.3322]], "relaxed_in": "r²SCAN", "before_relaxation": {"source": "a calculated one from the Alexandria database", "space_group": "P4/mmm", "cell": {"a": 4.091, "c": 12.344}, "sites": [["Hf", "1a", 0, 0, 0], ["Pd", "1c", 0.5, 0.5, 0], ["Pd", "2e", 0, 0.5, 0.5], ["Pd", "2h", 0.5, 0.5, 0.3281], ["Pd", "4i", 0, 0.5, 0.1555], ["Bi", "2g", 0, 0, 0.3317]]}}, "values": {"formation_energy_eV_per_atom": -0.436, "energy_above_hull_meV_per_atom": 20, "cohesive_energy_eV_per_atom": 4.42, "band_gap_eV": 0.0, "states_at_fermi_level_per_eV_per_atom": 0.63, "unenhanced_sommerfeld_coefficient_mJ_per_K2_per_mol_of_atoms": 1.49, "density_g_per_cm3": 12.81, "volume_Å3_per_atom": 16.78, "magnetic_order": "none", "formation_energy_with_spin_orbit_eV_per_atom": -0.405, "band_gap_with_spin_orbit_eV": 0.0, "states_at_fermi_level_with_spin_orbit_per_eV_per_atom": 0.52, "dimensions_of_bonding": 3, "is_polar": false, "nearest_neighbours_Å": {"Hf–Pd": 2.79, "Pd–Pd": 2.79, "Pd–Bi": 2.87}, "neighbours": {"Hf": "12 Pd (8 at 2.79 and 4 at 2.87 Å) [cuboctahedron]", "Pd1": "8 Pd at 2.79 Å and 4 Hf at 2.87 Å [cuboctahedron]", "Pd2": "8 Pd (4 at 2.87 and 4 at 2.92 Å) and 4 Bi at 2.89 Å [cuboctahedron]", "Pd3": "4 Bi at 2.87 Å and 8 Pd (4 at 2.92 and 4 at 2.93 Å) [cuboctahedron]", "Pd4": "2 Hf at 2.79 Å, 8 Pd (2 at 2.79, 4 at 2.87 and 2 at 2.93 Å) and 2 Bi at 2.96 Å [cuboctahedron]", "Bi": "12 Pd (4 at 2.87, 4 at 2.89 and 4 at 2.96 Å) [cuboctahedron]"}, "lowest_mixture_of_other_formulas": [{"formula": "Pd5Bi2", "space_group": "C2/m", "share_of_atoms": 0.583, "formation_energy_eV_per_atom": -0.256, "structure_is_from": "the Materials Project"}, {"formula": "HfPd5", "space_group": "Cmmm", "share_of_atoms": 0.25, "formation_energy_eV_per_atom": -0.64, "structure_is_from": "the Materials Project"}, {"formula": "HfPd3", "space_group": "P6_3/mmc", "share_of_atoms": 0.167, "formation_energy_eV_per_atom": -0.881, "structure_is_from": "the Materials Project"}], "energy_above_that_mixture_meV_per_atom": 20}, "notes_on_the_results": {"notes": ["The relaxed crystal is itself among the listed phases, one from Alexandria.", "No lower state came from starting with parallel or opposed spins."]}, "run_times": {"relaxation_and_ground_state": ["The learned potential PET-MAD, first guess at the structure, which DFT may not use (12 atoms): 10 s on 4 vCPUs (AMD EPYC).", "r²SCAN single point, 9 runs (12 atoms): from 11 s (144 k-points, light settings) to 46 s (144 k-points, spin-polarised, light settings) on 4 vCPUs (AMD EPYC), summing to 3.7 min.", "r²SCAN single point, 2 runs (24 atoms, 72 k-points, spin-polarised, light settings): 20 to 27 s each on 16 vCPUs (AMD EPYC).", "r²SCAN relaxation (12 atoms, 243 k-points, 6 steps): 13 s on 16 vCPUs (AMD EPYC).", "r²SCAN single point with band energies (12 atoms, 256 k-points, bands at 130 k-points): 14 s on 16 vCPUs (AMD EPYC).", "r²SCAN single point with density of states (12 atoms, 147 k-points, 1,176-point k-mesh for the density of states): 11 s on 16 vCPUs (AMD EPYC).", "r²SCAN+SOC single point with density of states (12 atoms, 147 k-points, 1,176-point k-mesh for the density of states): 41 s on 16 vCPUs (AMD EPYC).", "Together these used 49 vCPU-minutes."]}}